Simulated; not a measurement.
{"formula": "Li6AgBr8", "space_group": "Fm-3m", "property": "band gap", "method": {"name": "HSE06, without phonons or spin–orbit coupling", "program": "The DFT code, with its own PAW data", "known_error": "We have no test on such magnets, and in our tests on 44 magnetic insulators of 3d metals HSE06 missed the measured gap by 0.7 eV on average."}, "notes": ["The remaining notes are on the crystal's structure and ground state.", "Without a U, r²SCAN can turn an insulating oxide or halide with moments into a metal.", "r²SCAN can give a metal moments that are too large, or that the real one lacks, and can choose the wrong order."], "caution": "The crystal's structure or ground state is in some doubt; see the notes after the results.", "values": {"band_gap_eV": 0.17, "gap_type": null, "least_direct_gap_eV": null, "sizes_of_the_largest_moments_within_atomic_spheres_μB": {"Ag": 0.29, "Br": 0.11}}, "structure": {"cell": {"a": 10.985}, "sites": [["Li", "24d", 0, 0.25, 0.25], ["Ag", "4a", 0, 0, 0], ["Br", "8c", 0.25, 0.25, 0.25], ["Br", "24e", 0.2499, 0, 0]], "relaxed_in": "r²SCAN", "starting_structure": "a calculated one from the Alexandria database"}, "ground_state": {"method": "r²SCAN", "program": "dft", "energy_above_hull_meV_per_atom": 21, "band_gap_eV": 0.0, "magnetic_order": "ferromagnetic"}, "notes_on_the_results": {"notes": ["By itself the majority spin has a gap of 5.02 eV, and the minority spin one of 0.17.", "The band edges were sought over the whole zone, but the least direct gap wasn't.", "HSE06's state is the lowest that the DFT code found in a search among other orbitals, spin states and valences, in the ground state's cell and magnetic order.", "It lies 2.4 meV per atom below the state that HSE06 reaches without a search, which has no gap.", "Its orbitals appear to be complex ones, which carry currents even without spin–orbit coupling, since the DFT code gave up the symmetry between k and −k for them.", "Exact exchange can favour those in a structure that is held symmetric, whereas a distortion might favour real orbitals, with another gap.", "The search can miss a lower state, and doesn't try orders of the charges or orbitals that need a larger cell.", "The gap is from a k-mesh of 64 points, and changes by under 1% on one of 216.", "The remaining notes are on the crystal's structure and ground state.", "The Ag ions lie on a symmetry axis and, by a rough count from the net moment, may have their d level partly filled. Uniform strains that split it led to no clearly lower state, but no run started from a Jahn–Teller distortion that alternates from ion to ion. So r²SCAN could have missed a gap that needs such a distortion, or an order of the orbitals or charges.", "The ground state's Fermi level lies about 0.2 eV below a gap of about 4.0 eV, with 1 hole between them for every 15 atoms."]}, "run_times": {"this_property": ["HSE06 single point (15 atoms, 4×4×4 k-mesh, spin-polarised): 35 s on 16 vCPUs (Intel Xeon).", "HSE06 search for a lower state of the electrons (15 atoms, 4×4×4 k-mesh, spin-polarised): 6.6 min on 16 vCPUs (Intel Xeon).", "HSE06 single point with a search for the band edges (15 atoms, 4×4×4 k-mesh, spin-polarised): 19 min on 16 vCPUs (Intel Xeon).", "HSE06 single point with a search for the band edges, on a denser k-mesh (15 atoms, 6×6×6 k-mesh, spin-polarised): 7.4 min on 16 vCPUs (Intel Xeon).", "Together these used 8.9 vCPU-hours."]}}